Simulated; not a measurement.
{"material": "amorphous Al₀.₈Zr₀.₂O₁.₁₆N₀.₂₉ on 4H-SiC", "family": "amorphous insulators on GaN and silicon carbide", "design": {"channel": "4H-SiC", "host": "Al", "guest": "Zr", "share": 0.2, "nitrogen": 0.2}, "what": "one periodic stack of amorphous Al₀.₈Zr₀.₂O₁.₁₆N₀.₂₉ and 4H-SiC(0001), with two interfaces", "formula": "Al37Zr9C120H24N15O63Si120", "method": "Quenched from the melt with the learned potential PET-MAD, and partly relaxed in r²SCAN with the channel's inner planes held. The barriers use this stack's line-up, HSE06 edges for the channel, and dielectric-dependent PBE0 edges for the vibrating glass. The channel is two mirrored halves, whose backs are capped with hydrogen and face each other across a gap.", "check_against_measurements": {"summary": "Barriers for holes were compared with 18 photoemission values from three groups, mostly of simple oxides on GaN. A change of insulator within one group's values was 0.63 eV off, against 1.03 eV for predicting no change, but among the metal oxides alone it was hardly better than predicting no change. Barriers for electrons failed the same check (1.6 eV off, no better than no change), and oxynitrides, the interface's own dipole and the other properties are unchecked.", "properties": {"barrier for holes": {"bar": "missed, with an error in a change of 0.63 eV, where 0.5 was allowed and predicting no change gives 1.03", "least_change_taken_as_resolved": "0.65 eV"}}, "failed": {"barrier for electrons": "an error in a change of 1.63 eV, against a bar of 0.50 and 1.60 for predicting no change"}}, "known_limit": "Against 12 measured cases on GaN and SiC, ten of this method's conduction edges were within about 0.8 eV, as often high as low. MgO's was about 3 eV too low, and that of an oxide of Al and Ti 1.5 eV too high. So a change in the barrier for electrons between insulators was no better than predicting none.", "caveats": ["By our own rule, a cell is partly crystallised if its cations' strongest Bragg peak is over half a perfect crystal's. Glassy ones have 0.15 to 0.4 of it, and some lie between.", "The hybrid's gaps of these glasses can miss those of real films by about 2 eV either way. Silica's is 9.9 eV against a measured 8.9 (Afanas'ev and Stesmans, 2000), and MgO's barriers on GaN are 2.3 eV for holes and 0.1 for electrons, against a measured 1.2 and 2.8 (Supardan and colleagues, 2019)."], "against_photoemission": "This very pair wasn't compared. In the check's Al₂O₃ on 4H-SiC, the insulator's conduction edge over the channel's valence edge is 0.82 eV below one group's measured value, and the barrier for holes is 0.71 eV above one group's measured value. Nitrogen moves the valence edge, and this design may miss by another amount.", "quench_ps": 13.8, "partly_crystallised": false, "strongest_bragg_peak_of_the_cations": 0.213, "barriers_ev": {"electrons": 0.613, "holes": 1.851}, "r2scan_gap_at_one_k_point_ev": 2.161, "largest_force_left_ev_angstrom": 0.137, "structure_from_learned_potential": {"lattice_angstrom": [[9.228, 5.328, 0.0], [-9.228, 5.328, 0.0], [0.0, 0.0, 44.88]], "sites_fractional": [["Si", 0.0018, 0.5025, 0.6108], ["Si", 0.158, 0.8302, 0.6117], ["Si", 0.9974, 0.0023, 0.6102], ["Si", 0.1636, 0.3369, 0.609], ["Si", 0.3319, 0.672, 0.6107], ["Si", 0.3306, 0.1654, 0.6093], ["Si", 0.4931, 0.497, 0.612], ["Si", 0.6599, 0.8308, 0.6113], ["Si", 0.4948, 0.0047, 0.6103], ["Si", 0.666, 0.3365, 0.6105], ["Si", 0.83, 0.6676, 0.6096], ["Si", 0.831, 0.1687, 0.6117], ["C", 0.165, 0.6684, 0.5965], ["C", 0.3269, 0.9981, 0.5963], ["C", 0.1655, 0.1693, 0.5964], ["C", 0.3317, 0.5033, 0.5968], ["C", 0.4978, 0.8379, 0.5968], ["C", 0.4981, 0.3337, 0.5971], ["C", 0.6609, 0.6643, 0.5968], ["C", 0.8286, 0.9999, 0.5975], ["C", 0.6653, 0.1697, 0.5971], ["C", 0.8331, 0.5011, 0.5969], ["C", 0.9956, 0.8347, 0.5966], ["C", 0.9964, 0.3336, 0.5963], ["Si", 0.1666, 0.6671, 0.5546], ["Si", 0.332, 0.9991, 0.5544], ["Si", 0.1664, 0.1669, 0.5543], ["Si", 0.3335, 0.501, 0.5546], ["Si", 0.4996, 0.8343, 0.5547], ["Si", 0.5, 0.3337, 0.5546], ["Si", 0.6654, 0.6662, 0.5547], ["Si", 0.8321, 0.9997, 0.555], ["Si", 0.6667, 0.1673, 0.5547], ["Si", 0.8334, 0.4999, 0.5546], ["Si", 0.9993, 0.8336, 0.5546], ["Si", 0.9991, 0.3333, 0.5544], ["C", 0.1667, 0.5, 0.5406], ["C", 0.3333, 0.8333, 0.5406], ["C", 0.1667, 1.0, 0.5406], ["C", 0.3333, 0.3333, 0.5406], ["C", 0.5, 0.6667, 0.5406], ["C", 0.5, 0.1667, 0.5406], ["C", 0.6667, 0.5, 0.5406], ["C", 0.8333, 0.8333, 0.5406], ["C", 0.6667, 1.0, 0.5406], ["C", 0.8333, 0.3333, 0.5406], ["C", 0.0, 0.6667, 0.5406], ["C", 0.0, 0.1667, 0.5406], ["Si", 0.1667, 0.5, 0.4984], ["Si", 0.3333, 0.8333, 0.4984], ["Si", 0.1667, 1.0, 0.4984], ["Si", 0.3333, 0.3333, 0.4984], ["Si", 0.5, 0.6667, 0.4984], ["Si", 0.5, 0.1667, 0.4984], ["Si", 0.6667, 0.5, 0.4984], ["Si", 0.8333, 0.8333, 0.4984], ["Si", 0.6667, 1.0, 0.4984], ["Si", 0.8333, 0.3333, 0.4984], ["Si", 0.0, 0.6667, 0.4984], ["Si", 0.0, 0.1667, 0.4984], ["C", 0.1667, 0.6667, 0.4844], ["C", 0.3333, 0.0, 0.4844], ["C", 0.1667, 0.1667, 0.4844], ["C", 0.3333, 0.5, 0.4844], ["C", 0.5, 0.8333, 0.4844], ["C", 0.5, 0.3333, 0.4844], ["C", 0.6667, 0.6667, 0.4844], ["C", 0.8333, 0.0, 0.4844], ["C", 0.6667, 0.1667, 0.4844], ["C", 0.8333, 0.5, 0.4844], ["C", 0.0, 0.8333, 0.4844], ["C", 0.0, 0.3333, 0.4844], ["Si", 0.1667, 0.6667, 0.4423], ["Si", 0.3333, 0.0, 0.4423], ["Si", 0.1667, 0.1667, 0.4423], ["Si", 0.3333, 0.5, 0.4423], ["Si", 0.5, 0.8333, 0.4423], ["Si", 0.5, 0.3333, 0.4423], ["Si", 0.6667, 0.6667, 0.4423], ["Si", 0.8333, 0.0, 0.4423], ["Si", 0.6667, 0.1667, 0.4423], ["Si", 0.8333, 0.5, 0.4423], ["Si", 0.0, 0.8333, 0.4423], ["Si", 0.0, 0.3333, 0.4423], ["C", 1.0, 0.5, 0.4284], ["C", 0.1667, 0.8333, 0.4284], ["C", 0.0, 0.0, 0.4284], ["C", 0.1667, 0.3333, 0.4284], ["C", 0.3333, 0.6667, 0.4284], ["C", 0.3333, 0.1667, 0.4284], ["C", 0.5, 0.5, 0.4284], ["C", 0.6667, 0.8333, 0.4284], ["C", 0.5, 1.0, 0.4284], ["C", 0.6667, 0.3333, 0.4284], ["C", 0.8333, 0.6667, 0.4284], ["C", 0.8333, 0.1667, 0.4284], ["Si", 1.0, 0.5, 0.3862], ["Si", 0.1667, 0.8333, 0.3862], ["Si", 0.0, 0.0, 0.3862], ["Si", 0.1667, 0.3333, 0.3862], ["Si", 0.3333, 0.6667, 0.3862], ["Si", 0.3333, 0.1667, 0.3862], ["Si", 0.5, 0.5, 0.3862], ["Si", 0.6667, 0.8333, 0.3862], ["Si", 0.5, 1.0, 0.3862], ["Si", 0.6667, 0.3333, 0.3862], ["Si", 0.8333, 0.6667, 0.3862], ["Si", 0.8333, 0.1667, 0.3862], ["C", 0.1667, 0.6667, 0.3722], ["C", 0.3333, 0.0, 0.3722], ["C", 0.1667, 0.1667, 0.3722], ["C", 0.3333, 0.5, 0.3722], ["C", 0.5, 0.8333, 0.3722], ["C", 0.5, 0.3333, 0.3722], ["C", 0.6667, 0.6667, 0.3722], ["C", 0.8333, 0.0, 0.3722], ["C", 0.6667, 0.1667, 0.3722], ["C", 0.8333, 0.5, 0.3722], ["C", 0.0, 0.8333, 0.3722], ["C", 0.0, 0.3333, 0.3722], ["H", 0.1667, 0.6667, 0.3483], ["H", 0.3333, 0.0, 0.3483], ["H", 0.1667, 0.1667, 0.3483], ["H", 0.3333, 0.5, 0.3483], ["H", 0.5, 0.8333, 0.3483], ["H", 0.5, 0.3333, 0.3483], ["H", 0.6667, 0.6667, 0.3483], ["H", 0.8333, 0.0, 0.3483], ["H", 0.6667, 0.1667, 0.3483], ["H", 0.8333, 0.5, 0.3483], ["H", 0.0, 0.8333, 0.3483], ["H", 0.0, 0.3333, 0.3483], ["Si", 0.0021, 0.5039, 0.0001], ["Si", 0.1705, 0.8376, 1.0], ["Si", 0.0059, 0.0034, 0.9965], ["Si", 0.1703, 0.3376, 0.9985], ["Si", 0.3326, 0.6693, 0.0004], ["Si", 0.3401, 0.1767, 0.9991], ["Si", 0.5035, 0.5058, 0.9989], ["Si", 0.6715, 0.8384, 0.0], ["Si", 0.5022, 0.0066, 0.0012], ["Si", 0.6749, 0.3433, 0.0011], ["Si", 0.839, 0.6709, 0.0007], ["Si", 0.8356, 0.1694, 0.9984], ["C", 0.1691, 0.6705, 0.0144], ["C", 0.3358, 0.0063, 0.0142], ["C", 0.1697, 0.1711, 0.0125], ["C", 0.3361, 0.5041, 0.0134], ["C", 0.5018, 0.8363, 0.0131], ["C", 0.5047, 0.3413, 0.014], ["C", 0.669, 0.6706, 0.0134], ["C", 0.8382, 0.0034, 0.0129], ["C", 0.6704, 0.171, 0.0138], ["C", 0.8397, 0.5062, 0.0153], ["C", 0.0048, 0.8389, 0.0134], ["C", 0.0024, 0.3356, 0.013], ["Si", 0.1669, 0.6672, 0.0562], ["Si", 0.3335, 0.0014, 0.0561], ["Si", 0.1667, 0.1672, 0.0552], ["Si", 0.3336, 0.5003, 0.0558], ["Si", 0.5002, 0.8337, 0.056], ["Si", 0.5004, 0.3348, 0.0559], ["Si", 0.6668, 0.667, 0.0559], ["Si", 0.8349, 0.0007, 0.0554], ["Si", 0.6676, 0.1674, 0.056], ["Si", 0.8347, 0.5011, 0.0566], ["Si", 0.0011, 0.8349, 0.0556], ["Si", 0.0003, 0.3332, 0.0555], ["C", 0.1667, 0.5, 0.07], ["C", 0.3333, 0.8333, 0.07], ["C", 0.1667, 1.0, 0.07], ["C", 0.3333, 0.3333, 0.07], ["C", 0.5, 0.6667, 0.07], ["C", 0.5, 0.1667, 0.07], ["C", 0.6667, 0.5, 0.07], ["C", 0.8333, 0.8333, 0.07], ["C", 0.6667, 1.0, 0.07], ["C", 0.8333, 0.3333, 0.07], ["C", 0.0, 0.6667, 0.07], ["C", 0.0, 0.1667, 0.07], ["Si", 0.1667, 0.5, 0.1122], ["Si", 0.3333, 0.8333, 0.1122], ["Si", 0.1667, 1.0, 0.1122], ["Si", 0.3333, 0.3333, 0.1122], ["Si", 0.5, 0.6667, 0.1122], ["Si", 0.5, 0.1667, 0.1122], ["Si", 0.6667, 0.5, 0.1122], ["Si", 0.8333, 0.8333, 0.1122], ["Si", 0.6667, 1.0, 0.1122], ["Si", 0.8333, 0.3333, 0.1122], ["Si", 0.0, 0.6667, 0.1122], ["Si", 0.0, 0.1667, 0.1122], ["C", 0.1667, 0.6667, 0.1263], ["C", 0.3333, 0.0, 0.1263], ["C", 0.1667, 0.1667, 0.1263], ["C", 0.3333, 0.5, 0.1263], ["C", 0.5, 0.8333, 0.1263], ["C", 0.5, 0.3333, 0.1263], ["C", 0.6667, 0.6667, 0.1263], ["C", 0.8333, 0.0, 0.1263], ["C", 0.6667, 0.1667, 0.1263], ["C", 0.8333, 0.5, 0.1263], ["C", 0.0, 0.8333, 0.1263], ["C", 0.0, 0.3333, 0.1263], ["Si", 0.1667, 0.6667, 0.1683], ["Si", 0.3333, 0.0, 0.1683], ["Si", 0.1667, 0.1667, 0.1683], ["Si", 0.3333, 0.5, 0.1683], ["Si", 0.5, 0.8333, 0.1683], ["Si", 0.5, 0.3333, 0.1683], ["Si", 0.6667, 0.6667, 0.1683], ["Si", 0.8333, 0.0, 0.1683], ["Si", 0.6667, 0.1667, 0.1683], ["Si", 0.8333, 0.5, 0.1683], ["Si", 0.0, 0.8333, 0.1683], ["Si", 0.0, 0.3333, 0.1683], ["C", 1.0, 0.5, 0.1822], ["C", 0.1667, 0.8333, 0.1822], ["C", 0.0, 0.0, 0.1822], ["C", 0.1667, 0.3333, 0.1822], ["C", 0.3333, 0.6667, 0.1822], ["C", 0.3333, 0.1667, 0.1822], ["C", 0.5, 0.5, 0.1822], ["C", 0.6667, 0.8333, 0.1822], ["C", 0.5, 1.0, 0.1822], ["C", 0.6667, 0.3333, 0.1822], ["C", 0.8333, 0.6667, 0.1822], ["C", 0.8333, 0.1667, 0.1822], ["Si", 1.0, 0.5, 0.2244], ["Si", 0.1667, 0.8333, 0.2244], ["Si", 0.0, 0.0, 0.2244], ["Si", 0.1667, 0.3333, 0.2244], ["Si", 0.3333, 0.6667, 0.2244], ["Si", 0.3333, 0.1667, 0.2244], ["Si", 0.5, 0.5, 0.2244], ["Si", 0.6667, 0.8333, 0.2244], ["Si", 0.5, 1.0, 0.2244], ["Si", 0.6667, 0.3333, 0.2244], ["Si", 0.8333, 0.6667, 0.2244], ["Si", 0.8333, 0.1667, 0.2244], ["C", 0.1667, 0.6667, 0.2385], ["C", 0.3333, 0.0, 0.2385], ["C", 0.1667, 0.1667, 0.2385], ["C", 0.3333, 0.5, 0.2385], ["C", 0.5, 0.8333, 0.2385], ["C", 0.5, 0.3333, 0.2385], ["C", 0.6667, 0.6667, 0.2385], ["C", 0.8333, 0.0, 0.2385], ["C", 0.6667, 0.1667, 0.2385], ["C", 0.8333, 0.5, 0.2385], ["C", 0.0, 0.8333, 0.2385], ["C", 0.0, 0.3333, 0.2385], ["H", 0.1667, 0.6667, 0.2623], ["H", 0.3333, 0.0, 0.2623], ["H", 0.1667, 0.1667, 0.2623], ["H", 0.3333, 0.5, 0.2623], ["H", 0.5, 0.8333, 0.2623], ["H", 0.5, 0.3333, 0.2623], ["H", 0.6667, 0.6667, 0.2623], ["H", 0.8333, 0.0, 0.2623], ["H", 0.6667, 0.1667, 0.2623], ["H", 0.8333, 0.5, 0.2623], ["H", 0.0, 0.8333, 0.2623], ["H", 0.0, 0.3333, 0.2623], ["O", 0.8176, 0.6522, 0.6461], ["Al", 0.0736, 0.2581, 0.7327], ["Zr", 0.5356, 0.6854, 0.9303], ["N", 0.9682, 0.8633, 0.7356], ["O", 0.8301, 0.1522, 0.9619], ["Zr", 0.3855, 0.0365, 0.8743], ["Al", 0.0223, 0.3753, 0.6721], ["O", 0.204, 0.8764, 0.8622], ["O", 0.369, 0.4979, 0.9113], ["N", 0.0068, 0.0055, 0.9577], ["Al", 0.2286, 0.2197, 0.8453], ["Al", 0.7954, 0.1969, 0.8995], ["Zr", 0.9199, 0.7667, 0.6899], ["O", 0.2267, 0.7174, 0.8012], ["N", 0.1496, 0.9425, 0.7858], ["Al", 0.968, 0.5076, 0.7282], ["Al", 0.8968, 0.064, 0.6695], ["O", 0.4925, 0.0354, 0.6466], ["Al", 0.1572, 0.5012, 0.9467], ["O", 0.0394, 0.2174, 0.6916], ["Al", 0.1844, 0.0642, 0.9383], ["N", 0.7248, 0.5973, 0.7002], ["O", 0.3177, 0.2598, 0.8074], ["N", 0.15, 0.8253, 0.6495], ["O", 0.012, 0.5905, 0.8549], ["O", 0.021, 0.5068, 0.647], ["O", 0.1583, 0.3398, 0.6459], ["O", 0.4765, 0.6378, 0.7048], ["N", 0.0454, 0.4319, 0.8089], ["O", 0.6115, 0.5453, 0.7608], ["Al", 0.0277, 0.7489, 0.8734], ["O", 0.9245, 0.83, 0.8649], ["O", 0.6655, 0.3409, 0.6489], ["O", 0.7937, 0.1764, 0.8171], ["O", 0.0927, 0.4342, 0.7435], ["O", 0.175, 0.3392, 0.8577], ["O", 0.7228, 0.6992, 0.9138], ["Al", 0.1542, 0.115, 0.7919], ["O", 0.125, 0.4988, 0.9072], ["Al", 0.3654, 0.3451, 0.9323], ["Al", 0.2959, 0.54, 0.7214], ["O", 0.8957, 0.3617, 0.7012], ["N", 0.5349, 0.8599, 0.8021], ["O", 0.4985, 0.5158, 0.9613], ["Al", 0.3387, 0.8657, 0.9436], ["O", 0.4908, 0.0053, 0.9641], ["Al", 0.6624, 0.5041, 0.6649], ["O", 0.668, 0.4169, 0.8108], ["O", 0.7446, 0.8818, 0.8437], ["O", 0.3394, 0.6195, 0.7582], ["Al", 0.6205, 0.6313, 0.728], ["Al", 0.7735, 0.8397, 0.8837], ["O", 0.0146, 0.5072, 0.9638], ["Al", 0.6574, 0.1701, 0.6658], ["Zr", 0.8257, 0.3606, 0.7977], ["Al", 0.1662, 0.0206, 0.7365], ["O", 0.5723, 0.7584, 0.8841], ["O", 0.8746, 0.1254, 0.7382], ["Al", 0.5119, 0.7872, 0.7651], ["O", 0.4535, 0.8977, 0.7496], ["Al", 0.2491, 0.4843, 0.883], ["O", 0.8324, 0.9199, 0.6939], ["N", 0.4931, 0.1072, 0.8104], ["Al", 0.9888, 0.78, 0.7713], ["Al", 0.1517, 0.6019, 0.8323], ["O", 0.5457, 0.5844, 0.8213], ["Al", 0.8401, 0.9409, 0.733], ["Al", 0.6093, 0.0325, 0.8215], ["Al", 0.7757, 0.2147, 0.7254], ["Zr", 0.7651, 0.5301, 0.9315], ["Al", 0.4822, 0.267, 0.8187], ["N", 0.3488, 0.1914, 0.9609], ["O", 0.9132, 0.297, 0.8689], ["O", 0.0085, 0.6165, 0.763], ["Zr", 0.2547, 0.2675, 0.6767], ["N", 0.6134, 0.1268, 0.7042], ["O", 0.6405, 0.8121, 0.6474], ["O", 0.1307, 0.1557, 0.7544], ["N", 0.4863, 0.4894, 0.6514], ["Zr", 0.5382, 0.2031, 0.9391], ["O", 0.1853, 0.8412, 0.9635], ["Al", 0.9923, 0.2596, 0.8359], ["N", 0.6867, 0.3564, 0.9639], ["O", 0.2104, 0.0705, 0.6957], ["Zr", 0.344, 0.938, 0.7846], ["O", 0.5944, 0.11, 0.9013], ["O", 0.8073, 0.3424, 0.7544], ["O", 0.2739, 0.3635, 0.7164], ["O", 0.8129, 0.364, 0.9118], ["O", 0.2281, 0.1968, 0.9103], ["O", 0.5256, 0.9549, 0.8576], ["O", 0.321, 0.8759, 0.6929], ["O", 0.3905, 0.2152, 0.8561], ["Al", 0.9638, 0.4794, 0.8895], ["O", 0.3274, 0.1585, 0.6465], ["Al", 0.4895, 0.663, 0.6652], ["O", 0.4395, 0.8204, 0.9186], ["Al", 0.8421, 0.0074, 0.9452], ["N", 0.8293, 0.176, 0.6508], ["O", 0.6759, 0.8454, 0.9624], ["O", 0.3415, 0.0469, 0.7432], ["O", 0.313, 0.9921, 0.9178], ["O", 0.8383, 0.6646, 0.9649], ["Al", 0.4434, 0.9939, 0.7198], ["Al", 0.1809, 0.6975, 0.6751], ["Al", 0.1564, 0.5618, 0.7758], ["O", 0.0281, 0.6583, 0.7019], ["O", 0.5424, 0.3717, 0.9166], ["O", 0.955, 0.6375, 0.9049], ["O", 0.3434, 0.6804, 0.6476], ["N", 0.04, 0.1019, 0.8251], ["N", 0.7834, 0.0096, 0.9051], ["Al", 0.6696, 0.5808, 0.7969], ["O", 0.3199, 0.6673, 0.9621], ["O", 0.1857, 0.3628, 0.9614], ["Zr", 0.5167, 0.7342, 0.8379], ["O", 0.6672, 0.8075, 0.7456], ["Al", 0.9049, 0.8984, 0.8289], ["Al", 0.5834, 0.9321, 0.8943], ["Al", 0.2908, 0.9908, 0.6674], ["O", 0.1855, 0.5413, 0.6914], ["O", 0.9993, 0.014, 0.6466], ["O", 0.2977, 0.6207, 0.8547], ["O", 0.8523, 0.7459, 0.8005]]}, "structure_after_r2scan": {"lattice_angstrom": [[9.228, 5.328, 0.0], [-9.228, 5.328, 0.0], [0.0, 0.0, 44.88]], "sites_fractional": [["Si", 0.0023, 0.4993, 0.6113], ["Si", 0.16, 0.8285, 0.6114], ["Si", 0.9979, 0.9996, 0.6103], ["Si", 0.163, 0.3342, 0.6093], ["Si", 0.3314, 0.6681, 0.6114], ["Si", 0.3311, 0.1629, 0.6092], ["Si", 0.4942, 0.4949, 0.6119], ["Si", 0.6595, 0.8276, 0.6114], ["Si", 0.4943, 0.002, 0.6101], ["Si", 0.6658, 0.3332, 0.6105], ["Si", 0.8301, 0.6651, 0.6096], ["Si", 0.8302, 0.1648, 0.6112], ["C", 0.1652, 0.6651, 0.5968], ["C", 0.3277, 0.9965, 0.5959], ["C", 0.1657, 0.1672, 0.5966], ["C", 0.3314, 0.5006, 0.5972], ["C", 0.4969, 0.8348, 0.5973], ["C", 0.4984, 0.3313, 0.597], ["C", 0.6617, 0.6629, 0.5967], ["C", 0.8286, 0.9968, 0.5976], ["C", 0.665, 0.1668, 0.597], ["C", 0.8336, 0.4986, 0.5972], ["C", 0.9962, 0.8326, 0.5967], ["C", 0.9959, 0.3308, 0.5964], ["Si", 0.1667, 0.6663, 0.5548], ["Si", 0.3321, 0.9989, 0.5543], ["Si", 0.1665, 0.1667, 0.5544], ["Si", 0.3334, 0.5006, 0.5548], ["Si", 0.4992, 0.8335, 0.5548], ["Si", 0.5, 0.3333, 0.5546], ["Si", 0.6655, 0.666, 0.5547], ["Si", 0.8321, 0.999, 0.5549], ["Si", 0.6666, 0.1669, 0.5546], ["Si", 0.8336, 0.4994, 0.5547], ["Si", 0.9993, 0.8332, 0.5546], ["Si", 0.9991, 0.333, 0.5544], ["C", 0.1667, 0.5, 0.5406], ["C", 0.3333, 0.8333, 0.5406], ["C", 0.1667, 1.0, 0.5406], ["C", 0.3333, 0.3333, 0.5406], ["C", 0.5, 0.6667, 0.5406], ["C", 0.5, 0.1667, 0.5406], ["C", 0.6667, 0.5, 0.5406], ["C", 0.8333, 0.8333, 0.5406], ["C", 0.6667, 1.0, 0.5406], ["C", 0.8333, 0.3333, 0.5406], ["C", 0.0, 0.6667, 0.5406], ["C", 0.0, 0.1667, 0.5406], ["Si", 0.1667, 0.5, 0.4984], ["Si", 0.3333, 0.8333, 0.4984], ["Si", 0.1667, 1.0, 0.4984], ["Si", 0.3333, 0.3333, 0.4984], ["Si", 0.5, 0.6667, 0.4984], ["Si", 0.5, 0.1667, 0.4984], ["Si", 0.6667, 0.5, 0.4984], ["Si", 0.8333, 0.8333, 0.4984], ["Si", 0.6667, 1.0, 0.4984], ["Si", 0.8333, 0.3333, 0.4984], ["Si", 0.0, 0.6667, 0.4984], ["Si", 0.0, 0.1667, 0.4984], ["C", 0.1667, 0.6667, 0.4844], ["C", 0.3333, 0.0, 0.4844], ["C", 0.1667, 0.1667, 0.4844], ["C", 0.3333, 0.5, 0.4844], ["C", 0.5, 0.8333, 0.4844], ["C", 0.5, 0.3333, 0.4844], ["C", 0.6667, 0.6667, 0.4844], ["C", 0.8333, 0.0, 0.4844], ["C", 0.6667, 0.1667, 0.4844], ["C", 0.8333, 0.5, 0.4844], ["C", 0.0, 0.8333, 0.4844], ["C", 0.0, 0.3333, 0.4844], ["Si", 0.1667, 0.6667, 0.4423], ["Si", 0.3333, 0.0, 0.4423], ["Si", 0.1667, 0.1667, 0.4423], ["Si", 0.3333, 0.5, 0.4423], ["Si", 0.5, 0.8333, 0.4423], ["Si", 0.5, 0.3333, 0.4423], ["Si", 0.6667, 0.6667, 0.4423], ["Si", 0.8333, 0.0, 0.4423], ["Si", 0.6667, 0.1667, 0.4423], ["Si", 0.8333, 0.5, 0.4423], ["Si", 0.0, 0.8333, 0.4423], ["Si", 0.0, 0.3333, 0.4423], ["C", 1.0, 0.5, 0.4284], ["C", 0.1667, 0.8333, 0.4284], ["C", 0.0, 0.0, 0.4284], ["C", 0.1667, 0.3333, 0.4284], ["C", 0.3333, 0.6667, 0.4284], ["C", 0.3333, 0.1667, 0.4284], ["C", 0.5, 0.5, 0.4284], ["C", 0.6667, 0.8333, 0.4284], ["C", 0.5, 1.0, 0.4284], ["C", 0.6667, 0.3333, 0.4284], ["C", 0.8333, 0.6667, 0.4284], ["C", 0.8333, 0.1667, 0.4284], ["Si", 1.0, 0.5, 0.3862], ["Si", 0.1667, 0.8333, 0.3862], ["Si", 0.0, 0.0, 0.3862], ["Si", 0.1667, 0.3333, 0.3862], ["Si", 0.3333, 0.6667, 0.3862], ["Si", 0.3333, 0.1667, 0.3862], ["Si", 0.5, 0.5, 0.3862], ["Si", 0.6667, 0.8333, 0.3862], ["Si", 0.5, 1.0, 0.3862], ["Si", 0.6667, 0.3333, 0.3862], ["Si", 0.8333, 0.6667, 0.3862], ["Si", 0.8333, 0.1667, 0.3862], ["C", 0.1667, 0.6667, 0.3722], ["C", 0.3333, 0.0, 0.3722], ["C", 0.1667, 0.1667, 0.3722], ["C", 0.3333, 0.5, 0.3722], ["C", 0.5, 0.8333, 0.3722], ["C", 0.5, 0.3333, 0.3722], ["C", 0.6667, 0.6667, 0.3722], ["C", 0.8333, 0.0, 0.3722], ["C", 0.6667, 0.1667, 0.3722], ["C", 0.8333, 0.5, 0.3722], ["C", 0.0, 0.8333, 0.3722], ["C", 0.0, 0.3333, 0.3722], ["H", 0.1667, 0.6667, 0.3483], ["H", 0.3333, 0.0, 0.3483], ["H", 0.1667, 0.1667, 0.3483], ["H", 0.3333, 0.5, 0.3483], ["H", 0.5, 0.8333, 0.3483], ["H", 0.5, 0.3333, 0.3483], ["H", 0.6667, 0.6667, 0.3483], ["H", 0.8333, 0.0, 0.3483], ["H", 0.6667, 0.1667, 0.3483], ["H", 0.8333, 0.5, 0.3483], ["H", 0.0, 0.8333, 0.3483], ["H", 0.0, 0.3333, 0.3483], ["Si", 0.0001, 0.4999, 0.0002], ["Si", 0.1695, 0.834, 0.0002], ["Si", 0.0049, 0.999, 0.9969], ["Si", 0.1685, 0.3336, 0.9991], ["Si", 0.3305, 0.6648, 0.0008], ["Si", 0.3395, 0.172, 0.9993], ["Si", 0.5016, 0.501, 0.9996], ["Si", 0.6699, 0.8335, 0.0002], ["Si", 0.5007, 0.0017, 0.0015], ["Si", 0.6727, 0.3376, 0.0012], ["Si", 0.8369, 0.666, 0.0009], ["Si", 0.8339, 0.1643, 0.9983], ["C", 0.1673, 0.6669, 0.0145], ["C", 0.3349, 0.0023, 0.0144], ["C", 0.169, 0.1676, 0.0127], ["C", 0.3348, 0.5005, 0.0137], ["C", 0.5006, 0.8323, 0.0131], ["C", 0.5036, 0.3371, 0.0142], ["C", 0.6679, 0.6669, 0.0136], ["C", 0.8367, 0.9993, 0.013], ["C", 0.6692, 0.1664, 0.0139], ["C", 0.8375, 0.5018, 0.0153], ["C", 0.0033, 0.8344, 0.0134], ["C", 0.0002, 0.3316, 0.0131], ["Si", 0.1664, 0.6666, 0.0562], ["Si", 0.3333, 0.0008, 0.0561], ["Si", 0.1666, 0.1666, 0.0553], ["Si", 0.3334, 0.4998, 0.056], ["Si", 0.4999, 0.8328, 0.056], ["Si", 0.5002, 0.3341, 0.056], ["Si", 0.6667, 0.6664, 0.0559], ["Si", 0.8346, 1.0, 0.0554], ["Si", 0.6674, 0.1666, 0.056], ["Si", 0.8343, 0.5003, 0.0565], ["Si", 0.0008, 0.8339, 0.0556], ["Si", 0.9996, 0.3323, 0.0555], ["C", 0.1667, 0.5, 0.07], ["C", 0.3333, 0.8333, 0.07], ["C", 0.1667, 1.0, 0.07], ["C", 0.3333, 0.3333, 0.07], ["C", 0.5, 0.6667, 0.07], ["C", 0.5, 0.1667, 0.07], ["C", 0.6667, 0.5, 0.07], ["C", 0.8333, 0.8333, 0.07], ["C", 0.6667, 1.0, 0.07], ["C", 0.8333, 0.3333, 0.07], ["C", 0.0, 0.6667, 0.07], ["C", 0.0, 0.1667, 0.07], ["Si", 0.1667, 0.5, 0.1122], ["Si", 0.3333, 0.8333, 0.1122], ["Si", 0.1667, 1.0, 0.1122], ["Si", 0.3333, 0.3333, 0.1122], ["Si", 0.5, 0.6667, 0.1122], ["Si", 0.5, 0.1667, 0.1122], ["Si", 0.6667, 0.5, 0.1122], ["Si", 0.8333, 0.8333, 0.1122], ["Si", 0.6667, 1.0, 0.1122], ["Si", 0.8333, 0.3333, 0.1122], ["Si", 0.0, 0.6667, 0.1122], ["Si", 0.0, 0.1667, 0.1122], ["C", 0.1667, 0.6667, 0.1263], ["C", 0.3333, 0.0, 0.1263], ["C", 0.1667, 0.1667, 0.1263], ["C", 0.3333, 0.5, 0.1263], ["C", 0.5, 0.8333, 0.1263], ["C", 0.5, 0.3333, 0.1263], ["C", 0.6667, 0.6667, 0.1263], ["C", 0.8333, 0.0, 0.1263], ["C", 0.6667, 0.1667, 0.1263], ["C", 0.8333, 0.5, 0.1263], ["C", 0.0, 0.8333, 0.1263], ["C", 0.0, 0.3333, 0.1263], ["Si", 0.1667, 0.6667, 0.1683], ["Si", 0.3333, 0.0, 0.1683], ["Si", 0.1667, 0.1667, 0.1683], ["Si", 0.3333, 0.5, 0.1683], ["Si", 0.5, 0.8333, 0.1683], ["Si", 0.5, 0.3333, 0.1683], ["Si", 0.6667, 0.6667, 0.1683], ["Si", 0.8333, 0.0, 0.1683], ["Si", 0.6667, 0.1667, 0.1683], ["Si", 0.8333, 0.5, 0.1683], ["Si", 0.0, 0.8333, 0.1683], ["Si", 0.0, 0.3333, 0.1683], ["C", 1.0, 0.5, 0.1822], ["C", 0.1667, 0.8333, 0.1822], ["C", 0.0, 0.0, 0.1822], ["C", 0.1667, 0.3333, 0.1822], ["C", 0.3333, 0.6667, 0.1822], ["C", 0.3333, 0.1667, 0.1822], ["C", 0.5, 0.5, 0.1822], ["C", 0.6667, 0.8333, 0.1822], ["C", 0.5, 1.0, 0.1822], ["C", 0.6667, 0.3333, 0.1822], ["C", 0.8333, 0.6667, 0.1822], ["C", 0.8333, 0.1667, 0.1822], ["Si", 1.0, 0.5, 0.2244], ["Si", 0.1667, 0.8333, 0.2244], ["Si", 0.0, 0.0, 0.2244], ["Si", 0.1667, 0.3333, 0.2244], ["Si", 0.3333, 0.6667, 0.2244], ["Si", 0.3333, 0.1667, 0.2244], ["Si", 0.5, 0.5, 0.2244], ["Si", 0.6667, 0.8333, 0.2244], ["Si", 0.5, 1.0, 0.2244], ["Si", 0.6667, 0.3333, 0.2244], ["Si", 0.8333, 0.6667, 0.2244], ["Si", 0.8333, 0.1667, 0.2244], ["C", 0.1667, 0.6667, 0.2385], ["C", 0.3333, 0.0, 0.2385], ["C", 0.1667, 0.1667, 0.2385], ["C", 0.3333, 0.5, 0.2385], ["C", 0.5, 0.8333, 0.2385], ["C", 0.5, 0.3333, 0.2385], ["C", 0.6667, 0.6667, 0.2385], ["C", 0.8333, 0.0, 0.2385], ["C", 0.6667, 0.1667, 0.2385], ["C", 0.8333, 0.5, 0.2385], ["C", 0.0, 0.8333, 0.2385], ["C", 0.0, 0.3333, 0.2385], ["H", 0.1667, 0.6667, 0.2623], ["H", 0.3333, 0.0, 0.2623], ["H", 0.1667, 0.1667, 0.2623], ["H", 0.3333, 0.5, 0.2623], ["H", 0.5, 0.8333, 0.2623], ["H", 0.5, 0.3333, 0.2623], ["H", 0.6667, 0.6667, 0.2623], ["H", 0.8333, 0.0, 0.2623], ["H", 0.6667, 0.1667, 0.2623], ["H", 0.8333, 0.5, 0.2623], ["H", 0.0, 0.8333, 0.2623], ["H", 0.0, 0.3333, 0.2623], ["O", 0.8169, 0.6476, 0.646], ["Al", 0.0715, 0.2378, 0.7327], ["Zr", 0.5351, 0.6722, 0.9307], ["N", 0.968, 0.8479, 0.7354], ["O", 0.8282, 0.1423, 0.9619], ["Zr", 0.3843, 0.0136, 0.8741], ["Al", 0.9957, 0.3412, 0.6692], ["O", 0.2, 0.8575, 0.8622], ["O", 0.3689, 0.4838, 0.9115], ["N", 0.0066, 0.9985, 0.9583], ["Al", 0.2253, 0.1946, 0.845], ["Al", 0.7954, 0.1803, 0.8996], ["Zr", 0.9186, 0.758, 0.6893], ["O", 0.2175, 0.6935, 0.8016], ["N", 0.1518, 0.9234, 0.7836], ["Al", 0.0265, 0.5227, 0.7215], ["Al", 0.8829, 0.0437, 0.6694], ["O", 0.4926, 0.0318, 0.6465], ["Al", 0.1529, 0.4926, 0.9472], ["O", 0.0291, 0.1991, 0.6912], ["Al", 0.1836, 0.0523, 0.9392], ["N", 0.7258, 0.5873, 0.7001], ["O", 0.3152, 0.2354, 0.8077], ["N", 0.157, 0.823, 0.6488], ["O", 0.0087, 0.5706, 0.8554], ["O", 0.0225, 0.4961, 0.6477], ["O", 0.1511, 0.3323, 0.6464], ["O", 0.4787, 0.6258, 0.7055], ["N", 0.0403, 0.4072, 0.8095], ["O", 0.6076, 0.5245, 0.7614], ["Al", 0.025, 0.7295, 0.8736], ["O", 0.9211, 0.8096, 0.8653], ["O", 0.6661, 0.3349, 0.649], ["O", 0.7915, 0.1446, 0.8203], ["O", 0.0965, 0.4091, 0.7446], ["O", 0.1719, 0.3132, 0.8581], ["O", 0.7214, 0.6844, 0.914], ["Al", 0.1529, 0.0937, 0.7915], ["O", 0.1228, 0.4809, 0.9078], ["Al", 0.3663, 0.3333, 0.9325], ["Al", 0.3016, 0.5254, 0.7231], ["O", 0.9046, 0.3554, 0.7028], ["N", 0.525, 0.834, 0.8029], ["O", 0.4952, 0.5064, 0.962], ["Al", 0.3389, 0.8552, 0.9441], ["O", 0.4897, 0.9978, 0.9644], ["Al", 0.6623, 0.4981, 0.6648], ["O", 0.6622, 0.3938, 0.8124], ["O", 0.7406, 0.8572, 0.8435], ["O", 0.3409, 0.5999, 0.7598], ["Al", 0.6227, 0.6149, 0.7288], ["Al", 0.7712, 0.8216, 0.8839], ["O", 0.0113, 0.502, 0.9639], ["Al", 0.6546, 0.1628, 0.6659], ["Zr", 0.8135, 0.3255, 0.8014], ["Al", 0.1698, 0.0019, 0.7374], ["O", 0.5698, 0.7411, 0.8845], ["O", 0.8759, 0.1085, 0.7387], ["Al", 0.512, 0.7674, 0.7657], ["O", 0.4599, 0.8814, 0.7492], ["Al", 0.2432, 0.4583, 0.8837], ["O", 0.8269, 0.9048, 0.6945], ["N", 0.4928, 0.0843, 0.8112], ["Al", 0.9915, 0.7572, 0.7696], ["Al", 0.1464, 0.5779, 0.8327], ["O", 0.5468, 0.5638, 0.8222], ["Al", 0.8402, 0.9248, 0.7335], ["Al", 0.606, 0.0057, 0.8223], ["Al", 0.7804, 0.2069, 0.7272], ["Zr", 0.7673, 0.5182, 0.9321], ["Al", 0.4788, 0.2434, 0.8191], ["N", 0.3501, 0.1827, 0.961], ["O", 0.9159, 0.2805, 0.8697], ["O", 0.0288, 0.6053, 0.758], ["Zr", 0.2396, 0.2451, 0.6762], ["N", 0.6216, 0.1175, 0.7043], ["O", 0.6416, 0.8111, 0.6478], ["O", 0.1349, 0.1403, 0.7541], ["N", 0.4903, 0.4884, 0.6509], ["Zr", 0.5391, 0.1924, 0.9384], ["O", 0.1871, 0.8407, 0.9637], ["Al", 0.9906, 0.2358, 0.8366], ["N", 0.6849, 0.3433, 0.9639], ["O", 0.2102, 0.0564, 0.6961], ["Zr", 0.3462, 0.9163, 0.7844], ["O", 0.5954, 0.0947, 0.9009], ["O", 0.7801, 0.2897, 0.7605], ["O", 0.2722, 0.3487, 0.7144], ["O", 0.8096, 0.3469, 0.9118], ["O", 0.2263, 0.1845, 0.9112], ["O", 0.5204, 0.9305, 0.858], ["O", 0.3291, 0.8735, 0.6924], ["O", 0.3868, 0.1914, 0.8566], ["Al", 0.9622, 0.4618, 0.89], ["O", 0.3266, 0.1522, 0.6465], ["Al", 0.4936, 0.6575, 0.6661], ["O", 0.441, 0.8089, 0.9193], ["Al", 0.8413, 0.997, 0.9455], ["N", 0.8274, 0.1692, 0.6507], ["O", 0.6746, 0.8356, 0.9626], ["O", 0.3476, 0.0322, 0.7433], ["O", 0.3157, 0.9806, 0.9174], ["O", 0.8343, 0.6543, 0.9651], ["Al", 0.4516, 0.9833, 0.72], ["Al", 0.1934, 0.6997, 0.6739], ["Al", 0.1499, 0.5365, 0.7764], ["O", 0.0341, 0.6616, 0.698], ["O", 0.5441, 0.3627, 0.9169], ["O", 0.9571, 0.6218, 0.9055], ["O", 0.3402, 0.6709, 0.6489], ["N", 0.0384, 0.0767, 0.825], ["N", 0.7826, 0.9932, 0.9051], ["Al", 0.6684, 0.5576, 0.7974], ["O", 0.3145, 0.6606, 0.9626], ["O", 0.1815, 0.3565, 0.9623], ["Zr", 0.5112, 0.7091, 0.8386], ["O", 0.6699, 0.7895, 0.7469], ["Al", 0.9016, 0.8744, 0.8289], ["Al", 0.5831, 0.9157, 0.8945], ["Al", 0.2944, 0.9855, 0.6675], ["O", 0.1897, 0.5585, 0.6987], ["O", 0.0001, 0.0117, 0.6469], ["O", 0.2917, 0.5941, 0.8552], ["O", 0.8553, 0.7212, 0.8001]]}, "definitions": "The barrier for holes is the channel's valence edge less the insulator's, and that for electrons is the insulator's conduction edge less the channel's. By our own rule, the glass's valence edge passes over one filled level for every 20 anions, which in oxides usually puts it 0.2 to 0.7 eV under the highest, and with nitrogen can put it further. Its conduction edge passes over up to as many empty levels that are spread over fewer than ten atoms.", "run_times": ["r²SCAN and HSE06 on the channel's crystal (8 atoms): 8 s on 16 vCPUs (Intel Xeon).", "melt, quench and vibrations of the glass with PET-MAD, 6 runs (123 atoms): 2,378 to 3,156 s each on 4 vCPUs (AMD EPYC).", "r²SCAN relaxation of the glass in the DFT code, 6 runs (123 atoms): 131 to 449 s each on 16 vCPUs (Intel Xeon).", "levels of the glass in the DFT code, once with HSE06 and twice with dielectric-dependent PBE0, 6 runs (123 atoms): 229 to 323 s each on 16 vCPUs (Intel Xeon).", "melt and quench of the insulator on the channel with PET-MAD, 10 runs (292 atoms): 984 to 1,915 s each on 16 vCPUs (AMD EPYC, Intel Xeon).", "r²SCAN relaxation of the stack in the DFT code, 10 runs (388 atoms): 193 to 281 s each on 16 vCPUs (Intel Xeon)."]}